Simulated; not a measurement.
{"formula": "MgFe2O4", "space_group": "Imma", "property": "relaxed structure and ground state", "method": {"name": "r²SCAN", "program": "VASP 6.6.1", "in_general": "The crystal is relaxed with density functional theory in VASP, a plane-wave PAW code, using r²SCAN, a meta-GGA functional, with spin. DFT starts from a learned potential's guess (PET-MAD or PET-OMat) where that lies near the starting structure, and from the starting structure too where the guess goes far. A few collinear magnetic orders are tried wherever a moment survives, and the relaxation keeps the starting symmetry unless such an order lowers it. All this is at 0 K, for perfectly ordered crystals, without zero-point energy, spin–orbit coupling, a Hubbard U or long-range dispersion forces. VASP gives the energies, forces and stresses, and our own optimiser moves the atoms and the cell, with the stress corrected for the finite cutoff.", "caveats": ["The real crystal is a cubic spinel that is mostly inverse, with Mg and Fe mixed on the octahedral sites. This is an ordered model of the wholly inverse one, in Imma, whose a and b axes lie at 45° to the cube's."]}, "values": {"volume_Å3_per_atom": 10.35, "density_g_per_cm3": 4.58, "formation_energy_eV_per_atom": -2.092, "cohesive_energy_eV_per_atom": 5.27, "band_gap_eV": 0.75, "least_direct_gap_eV": 1.25, "magnetic_order": "ferrimagnetic", "net_spin_moment_μB_per_formula_unit": 0.0, "largest_atomic_spin_moment_μB": 3.79}, "structure": {"cell": {"a": 5.885, "b": 5.918, "c": 8.323}, "sites": [["Mg", "4a", 0, 0, 0], ["Fe", "4c", 0.25, 0.25, 0.25], ["Fe", "4e", 0, 0.25, 0.6203], ["O", "8h", 0, 0.0123, 0.249], ["O", "8i", 0.2413, 0.25, 0.0126]], "relaxed_in": "r²SCAN", "starting_structure": "a guess, made by putting its elements into the structure of NiFe2O4 from the Materials Project", "before_relaxation": {"space_group": "Imma", "cell": {"a": 5.936, "b": 5.939, "c": 8.341}, "sites": [["Mg", "4a", 0, 0, 0], ["Fe", "4c", 0.25, 0.25, 0.25], ["Fe", "4e", 0, 0.25, 0.6225], ["O", "8h", 0, 0.0135, 0.2477], ["O", "8i", 0.2404, 0.25, 0.0084]]}}, "notes_on_the_results": {"notes": ["Relaxed MgFe₂O₄: space group Imma, 14 atoms in the primitive cell, 10.35 Å³ per atom, 4.58 g/cm³", "Neighbours: Mg has 6 O (4 at 2.05 and 2 at 2.07 Å) [MgO₆ octahedron, angles 86 to 94°]. Fe1 has 6 O (2 at 1.98 and 4 at 2.04 Å) [FeO₆ octahedron]. Fe2 has 4 O (2 at 1.88 and 2 at 1.90 Å) [FeO₄ tetrahedron]. O1 has 3 Fe (1 at 1.90 and 2 at 2.04 Å) and 1 Mg at 2.07 Å. O2 has 2 Fe at 1.88 and 1.98 Å and 2 Mg at 2.05 Å. The shortest Fe–Fe distance is 2.94 Å, Mg–Fe 2.95 Å and Mg–Mg 2.96 Å.", "Formation energy: −2.092 eV per atom, from hcp Mg (space group P6_3/mmc), ferromagnetic bcc Fe (space group Im-3m) and O₂ molecules.", "Magnetism: ferrimagnetic, with no net moment. Spins are parallel out to 2.94 Å, and opposed in all of the Fe1–Fe2 pairs at 3.42 Å and in all at 3.48 Å. The moments within atomic spheres, whose radii are about 0.4 of each atom's shortest bond and so grow with it, are Fe1 3.79, Fe2 −3.62, O1 0.05, O2 −0.05 μB.", "This is the lowest state found from 13 collinear starts. On the structure relaxed from parallel spins, rougher runs with fewer k-points give the states these energies in meV per Fe, by the share of pairs that are opposed: this order (none of Fe1–Fe1 at 2.97 Å, all of Fe1–Fe2 at 3.43 Å, all at 3.50 Å and none of Fe2–Fe2 at 3.57 Å), −293; none of Fe1–Fe1 at 2.97 Å, all of Fe1–Fe2 at 3.43 Å, half at 3.50 Å and half of Fe2–Fe2 at 3.57 Å, −221; none of Fe1–Fe1 at 2.97 Å, none of Fe1–Fe2 at 3.43 Å, all at 3.50 Å and all of Fe2–Fe2 at 3.57 Å, −192; all of Fe1–Fe1 at 2.97 Å, half of Fe1–Fe2 at 3.43 Å, half at 3.50 Å and none of Fe2–Fe2 at 3.57 Å, −168; parallel, 0. With each relaxed and with the full k-points, this state lies 316 meV per Fe below parallel spins. The list leaves out further states, from −167 up.", "Band gap (r²SCAN): 0.75 eV, from the top of the valence bands at Γ in the spin of the positive moments to the bottom of the conduction bands at Γ in the other. The least direct gap within one spin is 1.25 eV, at Γ."]}, "run_times": {"this_calculation": ["The learned potential PET-OMat, first guess at the structure, which DFT may not use (14 atoms): 10 s on 4 vCPUs (AMD EPYC).", "VASP, r²SCAN single point, 11 runs (light settings): from 3.4 min (14 atoms, 3×3×3 k-mesh, spin-polarised) to 20 min (28 atoms, 36 k-points, spin-polarised) on 4 vCPUs, summing to 1.7 h.", "VASP, r²SCAN single point, 7 runs (spin-polarised): from 3.9 min (14 atoms, 5×5×5 k-mesh) to 9.1 min (28 atoms, 32 k-points, light settings) on 16 vCPUs, summing to 43 min.", "The learned potential PET-OMat, finite-difference Hessian to precondition DFT's relaxation, 2 runs (14 atoms): 7 to 8 s each on 4 vCPUs (AMD EPYC).", "VASP, r²SCAN relaxation, 2 runs (14 atoms, 4×4×4 k-mesh, spin-polarised): 7.4 min (3 steps) and 8.4 min (2 steps) on 16 vCPUs.", "VASP, r²SCAN single point with band energies (14 atoms, 5×5×5 k-mesh, bands at 158 k-points, spin-polarised): 19 min on 16 vCPUs (AMD EPYC).", "Together these used 27 vCPU-hours."]}}